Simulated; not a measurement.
{"formula": "SnP4O12", "space_group": "C2/c", "property": "Bader charges", "method": {"name": "r²SCAN, with Bader's analysis of the density", "program": "our DFT code", "known_error": "In our tests on over 100 crystals, our DFT code's and VASP's mean charges of an element differed by 0.01 e in the median, and by about 0.3 e at most, in perchlorates, where our DFT code's match a calculation with all the electrons."}, "notes": ["Sites are numbered by element in the order of the structure's list, and are given only where an element's atoms differ by 0.05 e or more.", "A Bader charge is not an oxidation state: in a salt it's usually smaller, and in an alloy it also counts how the atoms share the space.", "Our own script averages the atoms' charges, and gives any maximum of the density on a bond between two like atoms of a non-metal or metalloid to those atoms.", "The values leave out spin–orbit coupling.", "The remaining notes are on the crystal's structure and ground state.", "The gap in r²SCAN is typically 20 to 30% too narrow, by our tests."], "caution": "The crystal's structure or ground state is in some doubt; see the notes after the results.", "structure": {"cell": {"a": 12.106, "b": 8.291, "c": 10.261, "beta": 121.09}, "sites": [["Sn", "4e", 0, 0.055, 0.25], ["P", "8f", 0.002, 0.2635, 0.9736], ["P", "8f", 0.206, 0.4884, 0.1841], ["O", "8f", 0.0229, 0.2315, 0.3999], ["O", "8f", 0.0277, 0.1214, 0.904], ["O", "8f", 0.1086, 0.3655, 0.657], ["O", "8f", 0.1225, 0.3794, 0.0336], ["O", "8f", 0.1914, 0.0582, 0.3416], ["O", "8f", 0.2412, 0.408, 0.3263]], "relaxed_in": "r²SCAN", "starting_structure": "a calculated one from the Alexandria database"}, "values": {"mean_charges_e": {"Sn": 2.83, "P": 3.89, "O": -1.53}, "charges_of_unlike_sites_e": {"P1": 3.92, "P2": 3.86, "O1": -1.49, "O2": -1.52, "O3": -1.6, "O4": -1.6, "O5": -1.48, "O6": -1.5}, "mean_basin_volumes_Å3": {"Sn": 9.3, "P": 2.9, "O": 16.2}}, "ground_state": {"method": "r²SCAN", "program": "our DFT code", "energy_above_hull_meV_per_atom": 20, "magnetic_order": "none"}, "notes_on_the_results": {"notes": ["The basins leave out 2% of the cell, where the density is under 0.001 electrons per bohr³.", "The remaining notes are on the crystal's structure and ground state.", "Only estimates put some other structures of this formula higher, so one may still be lower. They rest partly on a stored DFT result in our DFT code's r²SCAN+rVV10, shifted by a fit to the scale of our DFT code's r²SCAN, and partly on structures that a learned potential relaxed, and DFT didn't."]}, "run_times": {"this_property": ["Our DFT code, r²SCAN single point with Bader charges (34 atoms, 100 k-points): 25 s on 16 vCPUs (AMD EPYC)."]}}